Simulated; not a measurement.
{"formula": "GeTa2O6", "space_group": "Cc", "property": "point defect", "of": {"defect": "interstitial Ta"}, "method": {"name": "HSE06 supercell at one k-point, with the atoms held where r²SCAN left them after a search in PBEsol, and corrected for its size", "program": "VASP 6.6.1, with our DFT code for the band gap and the permittivities, and pydefect 0.10.1 for the correction"}, "notes": ["Charges from +5 to +1 were calculated, in a supercell of 72 atoms whose images lie 10.4 Å apart. There, at one mean-value k-point, away from Γ, VASP relaxed 16 defect structures with PBEsol, and then, with r²SCAN, the best at each charge that the defect held. A relaxation stops, often at its first step in the second functional, once it is predicted to gain under 4 meV more in the first or 8 meV in the second, and that gain is counted. One that runs out of steps may have up to 50 meV left. The size correction (after Kumagai and Oba) uses a static permittivity of 20 to 45 by axis.", "Each charge's spin was chosen at a k-point that splits degenerate levels, and in PBEsol unless another came close there, so a higher one may be the true one. Only its likeliest places were calculated, so a lower one may have been missed. Only the nearest neighbours are listed, so longer bonds may be left out.", "In such a compound of Ta, HSE06's gap may be too wide as well as too narrow, and the levels' depths err with it.", "The remaining notes are on the crystal's structure and ground state.", "The gap in r²SCAN is typically 20 to 30% too narrow, by our tests."], "caution": "Some of these results are doubtful; see the notes after them.", "values": {"host_band_gap_eV": 3.3, "stable_charges": [5, 3, 2, 1, 0], "further_charges_may_be_stable": true, "transition_levels": [{"charges": "+5/+3", "above_valence_band_eV": 2.05, "below_conduction_band_eV": 1.24}, {"charges": "+3/+2", "above_valence_band_eV": 2.4, "below_conduction_band_eV": 0.9}, {"charges": "+2/+1", "above_valence_band_eV": 2.72, "below_conduction_band_eV": 0.58}, {"charges": "+1/0", "above_valence_band_eV": null, "below_conduction_band_eV": null}]}, "structure": {"cell": {"a": 16.9, "b": 4.856, "c": 5.547, "beta": 90.03}, "sites": [["Ge", "4a", 0, 0.1912, 0], ["Ta", "4a", 0.1637, 0.2474, 0.3718], ["Ta", "4a", 0.3268, 0.2544, 0.0341], ["O", "4a", 0.0618, 0.0775, 0.2991], ["O", "4a", 0.1348, 0.4578, 0.6354], ["O", "4a", 0.2103, 0.0627, 0.0495], ["O", "4a", 0.2738, 0.436, 0.3448], ["O", "4a", 0.3502, 0.044, 0.7607], ["O", "4a", 0.4235, 0.4244, 0.0804]], "relaxed_in": "r²SCAN", "starting_structure": "a guess, made by putting other elements into another crystal's structure, and relaxing or resizing it with learned potentials"}, "ground_state": {"method": "r²SCAN", "program": "our DFT code", "energy_above_hull_meV_per_atom": 18, "magnetic_order": "none"}, "notes_on_the_results": {"notes": ["VASP then ran HSE06 on five of the defect's structures and on the perfect cell, with the atoms held. Those are the states that were stable in r²SCAN or might become so, with any other spin that lay lowest in PBEsol but that neither of the two could hold, and the hybrid hasn't tested any other charge. The valence-band top is the perfect cell's highest level, moved by r²SCAN's step from its k-point to the true top, and the gap of 3.3 eV is HSE06's by our DFT code. These values leave out spin–orbit coupling, which narrows the ground state's gap by 0.05 eV.", "As the Fermi level rises through the gap, the defect's charge goes from +5 to +3, then +2, then +1, then 0. (+5/+3) lies 2.05 eV above the valence-band top and 1.24 eV below the conduction-band bottom. It takes more than one electron at once (negative U), and there the charge +4 lies 0.12 eV higher. (+3/+2) lies 2.40 eV above the valence-band top and 0.90 eV below the conduction-band bottom. (+2/+1) lies 2.72 eV above the valence-band top and 0.58 eV below the conduction-band bottom. (+1/0) isn't settled: at a charge of 0, its electron might trap itself in so polar a crystal, and no distortion that would trap it was calculated. It isn't known whether the defect can turn negative.", "Counting from the valence-band top, the study from r²SCAN's energies, in the same gap, has (+5/+3) at 2.02 eV; (+3/+2) at 2.28 eV; (+2/+1) at 2.58 eV; (+1/0) not settled.", "At a charge of +3, it has 4 O at 1.85 to 2.09 Å, and one Ge atom has moved 1.2 Å away from it. At a charge of +2, with one unpaired electron and 56% of the atoms' spin on one Ta, it has 4 O at 1.97 to 2.10 Å, and one Ge atom has moved 1.0 Å away from it. At a charge of +1, it has 4 O at 2.03 to 2.12 Å, and one Ge atom has moved 1.0 Å away from it. At a charge of +5, it has 4 O at 1.85 to 2.04 Å, and 2 Ge atoms have moved 1.3 Å away from it.", "Where Ta has a partly filled d or f shell, its levels are less sure, since its structures and spins come from semilocal functionals, and a hybrid too can misplace such a shell. At a charge of +5 the correction for the cell's size is 2.2 eV. It takes the charge as a point, and hasn't been tested here at so high a charge, so what rests on that state is less sure than usual."], "on_the_method": {"known_error": "This sort of defect wasn't checked systematically, but donors' levels deeper than 0.1 eV were 0.3 eV from measured ones on average, and anion vacancies' 0.5 eV."}}, "run_times": {"this_property": ["Our DFT code, r²SCAN single point (18 atoms, 36 k-points): 17 s on 4 vCPUs (Intel Xeon).", "Our DFT code, HSE06 single point with band energies (18 atoms, 36 k-points, bands at 3 k-points): 93 s on 16 vCPUs (Intel Xeon).", "Our DFT code, r²SCAN single point with band energies (18 atoms, 100 k-points, bands at 4 k-points): 64 s on 4 vCPUs (Intel Xeon).", "Our DFT code, r²SCAN DFPT Γ-point phonons, permittivity and Born charges with their ground state (18 atoms, 72 k-points, further k-points of its own for the field's response): 71 s on 16 vCPUs (AMD EPYC).", "pydefect, finite-size charge corrections, 27 runs: 2 to 4 s each on 4 vCPUs, summing to 68 s.", "Its runs, timed or not, include those on the perfect crystal, and the semilocal search for the defect's structures."]}}